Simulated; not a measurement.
{"formula": "Tl3RuCl7", "space_group": "Cm", "property": "electric field gradients and quadrupole couplings", "method": {"name": "r²SCAN+rVV10", "program": "dft", "known_error": "In our tests on 74 crystals, none a known magnet or with a U, 83 quadrupole couplings lay typically 10% from the measured ones, but small ones can be far off, and in four salts with nearly degenerate d orbitals Fe's Mössbauer splittings were mostly 1.6 to 3 times too large."}, "notes": ["The gradients are for atoms at rest. Vzz is the tensor's principal value of largest size. A coupling is the size of eQVzz/h, for the isotope's tabulated quadrupole moment Q (Stone, IAEA, INDC(NDS)-0833, 2021). A site's number counts its element's sites in the structure's order.", "Spin–orbit coupling is left out, which can move the gradients at and beside Tl. In our tests it moved some heavy elements' by next to nothing, and Bi's in Bi₂Se₃ by over half.", "We haven't compared a gradient at Tl1 and Tl2 with measurement, so the known error doesn't cover it.", "The gradients are those of the magnetic state, whose order, uneven filling of the orbitals or slight distortion can give a site a gradient or an asymmetry that the structure's symmetry forbids. Where it makes a site's atoms differ, the largest is given. An NQR line leaves out the hyperfine field of that order, which would split it.", "The remaining notes are on the crystal's structure and ground state.", "Without a U, the gap in r²SCAN+rVV10 of a compound with moments on an open d shell can be several times too narrow.", "The magnetic orders were compared without spin–orbit coupling, which is strong on Ru, and can change which is lowest.", "r²SCAN+rVV10 can choose the wrong magnetic order, or give one to a crystal that really has none."], "caution": "The crystal's structure or ground state is in some doubt; see the notes after the results.", "structure": {"cell": {"a": 9.368, "b": 9.817, "c": 7.185, "beta": 112.12}, "sites": [["Tl", "2a", 0, 0, 0], ["Tl", "4b", 0.0262, 0.2529, 0.4333], ["Ru", "2a", 0.5171, 0, 0.9225], ["Cl", "2a", 0.3754, 0, 0.1259], ["Cl", "2a", 0.6565, 0, 0.7148], ["Cl", "2a", 0.9762, 0, 0.6024], ["Cl", "4b", 0.1823, 0.3283, 0.1157], ["Cl", "4b", 0.3613, 0.1735, 0.7239]], "relaxed_in": "r²SCAN+rVV10", "starting_structure": "a calculated one from the Alexandria database"}, "values": {"sites": {"Tl1": {"Vzz_1e21_V_per_m2": -22.6, "asymmetry": 0.39}, "Tl2": {"Vzz_1e21_V_per_m2": -13.7, "asymmetry": 0.23}, "Ru": {"Vzz_1e21_V_per_m2": 18.0, "asymmetry": 0.36, "isotope": "101Ru", "quadrupole_coupling_size_MHz": 200, "highest_NQR_line_MHz": 58.6}, "Cl1": {"Vzz_1e21_V_per_m2": 14.6, "asymmetry": 0.01, "Vzz_axis": "towards a neighbouring Ru", "isotope": "35Cl", "quadrupole_coupling_size_MHz": 28.9, "highest_NQR_line_MHz": 14.4}, "Cl2": {"Vzz_1e21_V_per_m2": 14.2, "asymmetry": 0.06, "Vzz_axis": "towards a neighbouring Ru", "isotope": "35Cl", "quadrupole_coupling_size_MHz": 28.1, "highest_NQR_line_MHz": 14.1}, "Cl3": {"Vzz_1e21_V_per_m2": -6.65, "asymmetry": 0.63, "Vzz_axis": "at 86° to its shortest bond (to Tl)", "isotope": "35Cl", "quadrupole_coupling_size_MHz": 13.1, "highest_NQR_line_MHz": 6.99}, "Cl4": {"Vzz_1e21_V_per_m2": 16.5, "asymmetry": 0.5, "Vzz_axis": "towards a neighbouring Ru", "isotope": "35Cl", "quadrupole_coupling_size_MHz": 32.6, "highest_NQR_line_MHz": 17.0}, "Cl5": {"Vzz_1e21_V_per_m2": 17.0, "asymmetry": 0.39, "Vzz_axis": "towards a neighbouring Ru", "isotope": "35Cl", "quadrupole_coupling_size_MHz": 33.6, "highest_NQR_line_MHz": 17.2}}}, "ground_state": {"method": "r²SCAN+rVV10", "program": "dft", "energy_above_hull_meV_per_atom": 80, "magnetic_order": "antiferromagnetic"}, "notes_on_the_results": {"notes": ["By Löwdin's projections, Cl1's p orbital along the axis of Vzz holds 1.62 electrons, and the two across it 1.84 each on average; Cl4's p orbital along the axis of Vzz holds 1.61 electrons, and the two across it 1.88 each on average; Cl5's p orbital along the axis of Vzz holds 1.60 electrons, and the two across it 1.88 each on average. These counts move charge from anions to cations, so they compare only between sites with like neighbours, and to about 0.03 electron. In our tests such counts followed large changes of a gradient, but not always those of about 10%.", "The remaining notes are on the crystal's structure and ground state.", "The crystal's relaxation moved far from the starting structure."]}, "run_times": {"this_property": ["r²SCAN+rVV10 single point with electric field gradients (22 atoms, 72 k-points, spin-polarised): 6.9 min on 16 vCPUs (Intel Xeon).", "r²SCAN+rVV10 single point (22 atoms, 72 k-points, spin-polarised): 6.1 min on 16 vCPUs (Intel Xeon).", "Together these used 3.5 vCPU-hours."]}}